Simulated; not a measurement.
{"material": "amorphous Hf₀.₆Y₀.₄O₁.₈ on Si", "family": "amorphous insulators on silicon, germanium and other cubic channels", "design": {"channel": "Si", "host": "Hf", "guest": "Y", "share": 0.4, "nitrogen": 0}, "what": "one periodic stack of amorphous Hf₀.₆Y₀.₄O₁.₈ and Si(001), with two interfaces", "formula": "Hf24Y16O88Si88", "method": "A stack is periodic, with two abrupt interfaces on Si(001), and has no native oxide, interlayer, hydrogen or fixed charge. The insulator has just enough extra anions to take the electrons of the faces' cut bonds. The insulator was melted and quenched between the faces by the learned potential PET-MAD, with every mass set to 25 u, under restraints that keep the channel whole, its back bonds free of anions, the anions apart and the film unpolarised. Then r²SCAN relaxed it for up to about eight steps at one k-point, with the channel's inner planes held, and lined up the two sides by the potentials at their atoms. The insulator's edges are medians over 6 cells of the glass alone, which PET-MAD quenched and r²SCAN relaxed. They are from PBE0 with 1/ε∞ of exact exchange, in one snapshot of PET-MAD's zero-point and 300 K vibrations. The channel's edges are HSE06's at r²SCAN's lattice, with the valence edge raised as spin–orbit coupling raises r²SCAN's. The code is our DFT code, but for the channel's lattice and spin–orbit shift and the glass's ε∞, which are VASP's.", "check_against_measurements": {"summary": "This method failed its check, against internal photoemission from one group on 12 channels and photoemission from seven groups on silicon. Between channels, a change in the insulator's conduction edge over the channel's valence edge was 0.68 eV off (root mean square), where 0.5 was allowed and predicting no change gives 0.70. A change of insulator was 0.69 eV off for electrons, against 0.64, and 0.87 for holes, against 0.92. Without silica, both were about twice as far off as predicting no change. Against internal photoemission, the conduction edges of insulators other than silica lay 0.5 eV too low on silicon, on average, and 0.5 eV too high on germanium. Barriers for holes were 0.7 eV too high on average, and Al₂O₃'s and HfO₂'s on silicon 0.9 to 2.3 eV too high. Nine of the alloy channels weren't compared, SiGe among them. The channel's gap, which the barrier for electrons subtracts, is unchecked, as are the density, the permittivity and the bonds.", "properties": {}}, "caveats": ["The potential feels no long-range field, and it sets where the ions near the interface end up, and so the interface's dipole. Melting eight pairs again in r²SCAN moved their mean barriers by up to 0.7 eV, and the standard errors leave that out.", "A stack has a gap if r²SCAN gives it over 0.3 eV at its one k-point. The others are averaged in, and the mean is unsound if they are the majority.", "By our own rule, a cell is partly crystallised if its cations' strongest Bragg peak is over half a perfect crystal's. Glassy ones have 0.15 to 0.4 of it, and some lie between.", "The hybrid's gaps of these glasses can miss those of real films by about 2 eV either way. Silica's is 9.9 eV against a measured 8.9 (Afanas'ev and Stesmans, 2000)."], "against_photoemission": "This very pair wasn't compared. In the check's HfO₂ on Si, the insulator's conduction edge over the channel's valence edge is 0.65 eV below the median of 3 series of measurements (whose values span 0.1 eV), and the barrier for holes is 1.12 eV above the median of 6 series of measurements (whose values span 0.6 eV). In the check's Hf₀.₇Si₀.₃O₂ on Si, the insulator's conduction edge over the channel's valence edge is 0.37 eV below the median of 2 series of measurements (whose values span 0.5 eV), and the barrier for holes is 1.20 eV above the median of 2 series of measurements (whose values span 0.6 eV). In the check's Hf₀.₉Si₀.₁O₂ on Si, the insulator's conduction edge over the channel's valence edge is 0.25 eV below one group's measured value, and the barrier for holes is 0.63 eV above one group's measured value. This design may miss by another amount.", "this_stack": {"electron_barrier_ev": 1.004, "hole_barrier_ev": 4.099, "r2scan_gap_at_one_k_point_ev": 1.102}, "mean_of_all_stacks": {"electron_barrier_ev": 1.6, "hole_barrier_ev": 3.505, "percent_with_a_gap": 100.0}, "partly_crystallised": false, "strongest_bragg_peak_of_the_cations": 0.371, "mean_atom_of_the_channel_faces": {"bonds_to_insulator_anions": 2.125, "bonds_to_insulator_cations": 0.0, "bonds_along_the_face": 0.0, "share_with_under_four_bonds": 0.0}, "largest_force_left_ev_angstrom": 0.594, "quench_ps": 13.8, "structure_from_learned_potential": {"lattice_angstrom": [[10.88, 0.0, 0.0], [0.0, 10.88, 0.0], [0.0, 0.0, 30.172]], "sites_fractional": [["Si", 0.0479, 0.0183, 0.4658], ["Si", 0.2311, 0.2401, 0.44], ["Si", 0.9829, 0.4641, 0.4521], ["Si", 0.2669, 0.7649, 0.451], ["Si", 0.4864, 0.9602, 0.4543], ["Si", 0.7787, 0.248, 0.4436], ["Si", 0.5443, 0.5133, 0.4543], ["Si", 0.7321, 0.7393, 0.4536], ["Si", 0.1165, 0.3747, 0.3988], ["Si", 0.3821, 0.1151, 0.4087], ["Si", 0.1267, 0.8796, 0.4073], ["Si", 0.3819, 0.6167, 0.4107], ["Si", 0.6374, 0.3735, 0.4047], ["Si", 0.8912, 0.1076, 0.4032], ["Si", 0.6252, 0.8684, 0.4045], ["Si", 0.8797, 0.6253, 0.4118], ["Si", 0.9938, 0.2445, 0.3574], ["Si", 0.2519, 0.0001, 0.361], ["Si", 0.001, 0.7507, 0.3634], ["Si", 0.2536, 0.5029, 0.3613], ["Si", 0.5014, 0.249, 0.3626], ["Si", 0.7496, 0.9985, 0.3606], ["Si", 0.4965, 0.7441, 0.3612], ["Si", 0.7565, 0.5051, 0.3612], ["Si", 0.125, 0.125, 0.3155], ["Si", 0.375, 0.375, 0.3155], ["Si", 0.125, 0.625, 0.3155], ["Si", 0.375, 0.875, 0.3155], ["Si", 0.625, 0.125, 0.3155], ["Si", 0.875, 0.375, 0.3155], ["Si", 0.625, 0.625, 0.3155], ["Si", 0.875, 0.875, 0.3155], ["Si", 0.0, 0.0, 0.2704], ["Si", 0.25, 0.25, 0.2704], ["Si", 0.0, 0.5, 0.2704], ["Si", 0.25, 0.75, 0.2704], ["Si", 0.5, 0.0, 0.2704], ["Si", 0.75, 0.25, 0.2704], ["Si", 0.5, 0.5, 0.2704], ["Si", 0.75, 0.75, 0.2704], ["Si", 0.125, 0.375, 0.2254], ["Si", 0.375, 0.125, 0.2254], ["Si", 0.125, 0.875, 0.2254], ["Si", 0.375, 0.625, 0.2254], ["Si", 0.625, 0.375, 0.2254], ["Si", 0.875, 0.125, 0.2254], ["Si", 0.625, 0.875, 0.2254], ["Si", 0.875, 0.625, 0.2254], ["Si", 0.0, 0.25, 0.1803], ["Si", 0.25, 0.0, 0.1803], ["Si", 0.0, 0.75, 0.1803], ["Si", 0.25, 0.5, 0.1803], ["Si", 0.5, 0.25, 0.1803], ["Si", 0.75, 0.0, 0.1803], ["Si", 0.5, 0.75, 0.1803], ["Si", 0.75, 0.5, 0.1803], ["Si", 0.125, 0.125, 0.1352], ["Si", 0.375, 0.375, 0.1352], ["Si", 0.125, 0.625, 0.1352], ["Si", 0.375, 0.875, 0.1352], ["Si", 0.625, 0.125, 0.1352], ["Si", 0.875, 0.375, 0.1352], ["Si", 0.625, 0.625, 0.1352], ["Si", 0.875, 0.875, 0.1352], ["Si", 0.9994, 0.0007, 0.0874], ["Si", 0.248, 0.2503, 0.0873], ["Si", 0.0076, 0.4945, 0.0877], ["Si", 0.2454, 0.7549, 0.0891], ["Si", 0.5024, 0.9936, 0.0928], ["Si", 0.7484, 0.2519, 0.0896], ["Si", 0.5012, 0.498, 0.0886], ["Si", 0.7556, 0.744, 0.0882], ["Si", 0.1294, 0.3744, 0.0366], ["Si", 0.374, 0.1092, 0.0482], ["Si", 0.1209, 0.8737, 0.0386], ["Si", 0.3755, 0.6293, 0.0467], ["Si", 0.6213, 0.3707, 0.0409], ["Si", 0.8801, 0.1369, 0.0449], ["Si", 0.6229, 0.8697, 0.0466], ["Si", 0.8851, 0.6191, 0.0407], ["Si", 0.9935, 0.2804, 0.9784], ["Si", 0.2786, 0.9726, 0.9961], ["Si", 0.0231, 0.7257, 0.9897], ["Si", 0.2467, 0.5347, 0.9946], ["Si", 0.5109, 0.209, 0.002], ["Si", 0.728, 0.0208, 0.0075], ["Si", 0.4839, 0.7627, 0.9992], ["Si", 0.7748, 0.4736, 0.998], ["Y", 0.6962, 0.8333, 0.7278], ["O", 0.8967, 0.1552, 0.6504], ["O", 0.3769, 0.8625, 0.4661], ["Hf", 0.4826, 0.3477, 0.8351], ["O", 0.8557, 0.3022, 0.5663], ["O", 0.0456, 0.3881, 0.6292], ["O", 0.9686, 0.7653, 0.9402], ["O", 0.4623, 0.2141, 0.535], ["O", 0.2374, 0.7141, 0.7715], ["Y", 0.1764, 0.214, 0.6212], ["O", 0.2133, 0.1822, 0.8697], ["O", 0.5601, 0.9831, 0.5031], ["Y", 0.1309, 0.7913, 0.879], ["Y", 0.9295, 0.0546, 0.721], ["Y", 0.0194, 0.2619, 0.5268], ["Hf", 0.2647, 0.5589, 0.8169], ["O", 0.5511, 0.7299, 0.8606], ["O", 0.1996, 0.3221, 0.5601], ["O", 0.8383, 0.2176, 0.7482], ["Hf", 0.8036, 0.1855, 0.8153], ["Hf", 0.6382, 0.614, 0.8128], ["O", 0.628, 0.1198, 0.985], ["Y", 0.656, 0.312, 0.5468], ["O", 0.4174, 0.2267, 0.9611], ["O", 0.1064, 0.5723, 0.8573], ["O", 0.7481, 0.9106, 0.8775], ["O", 0.6705, 0.1127, 0.5657], ["O", 0.0123, 0.551, 0.7707], ["O", 0.5282, 0.4372, 0.5008], ["O", 0.6991, 0.0309, 0.803], ["O", 0.2941, 0.3383, 0.4733], ["O", 0.4113, 0.2139, 0.7957], ["O", 0.4991, 0.512, 0.6672], ["Hf", 0.5716, 0.9072, 0.8405], ["O", 0.2521, 0.0257, 0.9465], ["O", 0.1982, 0.7024, 0.4926], ["O", 0.6099, 0.6475, 0.741], ["O", 0.3295, 0.5493, 0.5506], ["O", 0.7686, 0.8202, 0.4981], ["Hf", 0.761, 0.9993, 0.5204], ["O", 0.1219, 0.1572, 0.4677], ["O", 0.7931, 0.9292, 0.5841], ["O", 0.3906, 0.0554, 0.7123], ["O", 0.3783, 0.8622, 0.9849], ["O", 0.0856, 0.3444, 0.9434], ["O", 0.5551, 0.9833, 0.6254], ["O", 0.2568, 0.607, 0.6366], ["Hf", 0.3872, 0.9813, 0.6544], ["O", 0.3416, 0.5323, 0.9524], ["Y", 0.7393, 0.7235, 0.5962], ["Hf", 0.1039, 0.0885, 0.8262], ["O", 0.1235, 0.8719, 0.7145], ["Hf", 0.1633, 0.9417, 0.5655], ["O", 0.0398, 0.4771, 0.5026], ["O", 0.6505, 0.284, 0.8075], ["O", 0.9848, 0.2674, 0.8154], ["O", 0.9343, 0.0371, 0.7961], ["O", 0.3885, 0.1552, 0.6208], ["Y", 0.6986, 0.5455, 0.6857], ["O", 0.6382, 0.6273, 0.4682], ["O", 0.9665, 0.1456, 0.9542], ["O", 0.7927, 0.6672, 0.8631], ["Y", 0.5552, 0.1328, 0.7572], ["Y", 0.7443, 0.7411, 0.9283], ["O", 0.2145, 0.3883, 0.805], ["O", 0.9903, 0.968, 0.8734], ["Hf", 0.3615, 0.3697, 0.5321], ["O", 0.6647, 0.2551, 0.6347], ["O", 0.509, 0.2467, 0.8848], ["Hf", 0.4775, 0.3091, 0.6518], ["Y", 0.7333, 0.3742, 0.9049], ["Hf", 0.9239, 0.5705, 0.8356], ["Y", 0.4116, 0.6272, 0.7261], ["O", 0.7391, 0.7333, 0.6662], ["O", 0.7801, 0.9405, 0.9639], ["O", 0.7054, 0.7909, 0.7991], ["O", 0.4538, 0.5473, 0.7952], ["O", 0.458, 0.9954, 0.8786], ["O", 0.9265, 0.0526, 0.499], ["O", 0.1973, 0.9312, 0.8283], ["Hf", 0.7347, 0.0695, 0.631], ["O", 0.2879, 0.3459, 0.6602], ["O", 0.7177, 0.1868, 0.4883], ["O", 0.5934, 0.4921, 0.8674], ["O", 0.3073, 0.6958, 0.8703], ["O", 0.3454, 0.9422, 0.5684], ["O", 0.7694, 0.5103, 0.6159], ["Hf", 0.8691, 0.0385, 0.9164], ["O", 0.1673, 0.1056, 0.7643], ["O", 0.7325, 0.0132, 0.696], ["O", 0.1372, 0.6317, 0.9773], ["O", 0.8511, 0.422, 0.6965], ["Hf", 0.3655, 0.1315, 0.9069], ["O", 0.0831, 0.3337, 0.7175], ["Y", 0.1435, 0.6038, 0.5469], ["O", 0.7889, 0.5075, 0.7927], ["Hf", 0.8636, 0.3478, 0.6315], ["O", 0.496, 0.2855, 0.7147], ["O", 0.8858, 0.3465, 0.4647], ["O", 0.1074, 0.7765, 0.5924], ["Hf", 0.1555, 0.4768, 0.6774], ["O", 0.7293, 0.5392, 0.9513], ["O", 0.8935, 0.8449, 0.7467], ["Hf", 0.4307, 0.5768, 0.6064], ["Y", 0.2768, 0.2846, 0.7476], ["O", 0.2722, 0.4935, 0.7285], ["O", 0.0857, 0.1055, 0.571], ["O", 0.3575, 0.8035, 0.6795], ["Hf", 0.9382, 0.3787, 0.7535], ["O", 0.5514, 0.6963, 0.59], ["O", 0.1266, 0.9387, 0.5023], ["O", 0.2028, 0.9711, 0.6379], ["O", 0.8554, 0.3571, 0.9737], ["Hf", 0.05, 0.7296, 0.7517], ["Hf", 0.4376, 0.6027, 0.9015], ["Hf", 0.4871, 0.0551, 0.5627], ["O", 0.4896, 0.9206, 0.7794], ["Hf", 0.8571, 0.8821, 0.8217], ["O", 0.4872, 0.4039, 0.5893], ["Hf", 0.1773, 0.7797, 0.6572], ["Y", 0.1102, 0.3657, 0.8749], ["O", 0.0695, 0.6491, 0.6887], ["Y", 0.2875, 0.9293, 0.7628], ["O", 0.5406, 0.7109, 0.9516], ["O", 0.7947, 0.179, 0.8835], ["O", 0.9971, 0.7579, 0.8202], ["O", 0.9028, 0.428, 0.8753], ["O", 0.3514, 0.4588, 0.8682]]}, "structure_after_r2scan": {"lattice_angstrom": [[10.88, 0.0, 0.0], [0.0, 10.88, 0.0], [0.0, 0.0, 30.172]], "sites_fractional": [["Si", 0.0366, 0.0293, 0.4656], ["Si", 0.2295, 0.2455, 0.443], ["Si", 0.9794, 0.4717, 0.4517], ["Si", 0.2725, 0.7729, 0.4496], ["Si", 0.4853, 0.9679, 0.4545], ["Si", 0.774, 0.2577, 0.4446], ["Si", 0.5436, 0.5253, 0.4544], ["Si", 0.7315, 0.7489, 0.4536], ["Si", 0.1166, 0.3783, 0.4002], ["Si", 0.3802, 0.1218, 0.4099], ["Si", 0.1291, 0.888, 0.4095], ["Si", 0.383, 0.622, 0.4104], ["Si", 0.6346, 0.3816, 0.4056], ["Si", 0.8883, 0.1132, 0.4065], ["Si", 0.624, 0.8749, 0.4046], ["Si", 0.8791, 0.633, 0.4118], ["Si", 0.9951, 0.2458, 0.3584], ["Si", 0.2536, 0.0027, 0.3613], ["Si", 0.0051, 0.7559, 0.3638], ["Si", 0.2546, 0.5042, 0.3614], ["Si", 0.5021, 0.2519, 0.3629], ["Si", 0.7524, 0.0013, 0.361], ["Si", 0.4983, 0.747, 0.3608], ["Si", 0.7577, 0.5077, 0.3612], ["Si", 0.125, 0.125, 0.3155], ["Si", 0.375, 0.375, 0.3155], ["Si", 0.125, 0.625, 0.3155], ["Si", 0.375, 0.875, 0.3155], ["Si", 0.625, 0.125, 0.3155], ["Si", 0.875, 0.375, 0.3155], ["Si", 0.625, 0.625, 0.3155], ["Si", 0.875, 0.875, 0.3155], ["Si", 0.0, 0.0, 0.2704], ["Si", 0.25, 0.25, 0.2704], ["Si", 0.0, 0.5, 0.2704], ["Si", 0.25, 0.75, 0.2704], ["Si", 0.5, 0.0, 0.2704], ["Si", 0.75, 0.25, 0.2704], ["Si", 0.5, 0.5, 0.2704], ["Si", 0.75, 0.75, 0.2704], ["Si", 0.125, 0.375, 0.2254], ["Si", 0.375, 0.125, 0.2254], ["Si", 0.125, 0.875, 0.2254], ["Si", 0.375, 0.625, 0.2254], ["Si", 0.625, 0.375, 0.2254], ["Si", 0.875, 0.125, 0.2254], ["Si", 0.625, 0.875, 0.2254], ["Si", 0.875, 0.625, 0.2254], ["Si", 0.0, 0.25, 0.1803], ["Si", 0.25, 0.0, 0.1803], ["Si", 0.0, 0.75, 0.1803], ["Si", 0.25, 0.5, 0.1803], ["Si", 0.5, 0.25, 0.1803], ["Si", 0.75, 0.0, 0.1803], ["Si", 0.5, 0.75, 0.1803], ["Si", 0.75, 0.5, 0.1803], ["Si", 0.125, 0.125, 0.1352], ["Si", 0.375, 0.375, 0.1352], ["Si", 0.125, 0.625, 0.1352], ["Si", 0.375, 0.875, 0.1352], ["Si", 0.625, 0.125, 0.1352], ["Si", 0.875, 0.375, 0.1352], ["Si", 0.625, 0.625, 0.1352], ["Si", 0.875, 0.875, 0.1352], ["Si", 0.9958, 0.0043, 0.0879], ["Si", 0.2451, 0.2539, 0.088], ["Si", 0.008, 0.4951, 0.0874], ["Si", 0.2439, 0.7566, 0.0885], ["Si", 0.502, 0.9934, 0.0933], ["Si", 0.7492, 0.2517, 0.0907], ["Si", 0.4975, 0.5021, 0.0896], ["Si", 0.7532, 0.7455, 0.0887], ["Si", 0.1276, 0.3755, 0.0348], ["Si", 0.3752, 0.1157, 0.0511], ["Si", 0.1181, 0.8814, 0.0388], ["Si", 0.3729, 0.6299, 0.0454], ["Si", 0.6221, 0.3767, 0.0448], ["Si", 0.8807, 0.142, 0.0441], ["Si", 0.6201, 0.8683, 0.0461], ["Si", 0.8833, 0.6226, 0.042], ["Si", 0.9815, 0.2894, 0.9802], ["Si", 0.2797, 0.9847, 0.9995], ["Si", 0.0181, 0.7303, 0.9916], ["Si", 0.2403, 0.5373, 0.9941], ["Si", 0.5154, 0.2182, 0.0073], ["Si", 0.7265, 0.0242, 0.0108], ["Si", 0.4753, 0.7675, 0.9985], ["Si", 0.7685, 0.4799, 0.0004], ["Y", 0.6704, 0.8703, 0.7324], ["O", 0.8891, 0.1821, 0.6527], ["O", 0.3794, 0.8688, 0.4688], ["Hf", 0.4754, 0.3761, 0.8341], ["O", 0.8482, 0.3342, 0.5686], ["O", 0.0404, 0.4313, 0.6269], ["O", 0.9593, 0.7643, 0.9419], ["O", 0.456, 0.2316, 0.543], ["O", 0.2092, 0.7309, 0.7707], ["Y", 0.1685, 0.2477, 0.6242], ["O", 0.2198, 0.1977, 0.874], ["O", 0.5565, 0.9968, 0.5044], ["Y", 0.1029, 0.7883, 0.8768], ["Y", 0.928, 0.0683, 0.7258], ["Y", 0.0103, 0.2751, 0.5281], ["Hf", 0.231, 0.5629, 0.8087], ["O", 0.5138, 0.7643, 0.8585], ["O", 0.1925, 0.3325, 0.56], ["O", 0.8732, 0.2503, 0.7572], ["Hf", 0.808, 0.2284, 0.823], ["Hf", 0.6045, 0.6519, 0.8133], ["O", 0.6259, 0.1241, 0.9886], ["Y", 0.6519, 0.3276, 0.5458], ["O", 0.4301, 0.2556, 0.9656], ["O", 0.0709, 0.5742, 0.8525], ["O", 0.7355, 0.9244, 0.8803], ["O", 0.6697, 0.1308, 0.5682], ["O", 0.9879, 0.5702, 0.7672], ["O", 0.5186, 0.452, 0.5014], ["O", 0.7024, 0.0646, 0.8071], ["O", 0.2931, 0.3426, 0.4769], ["O", 0.4016, 0.2406, 0.7991], ["O", 0.5094, 0.5361, 0.6712], ["Hf", 0.5654, 0.9381, 0.8445], ["O", 0.2615, 0.0557, 0.9524], ["O", 0.2026, 0.7114, 0.4914], ["O", 0.5738, 0.6931, 0.7443], ["O", 0.311, 0.5633, 0.5592], ["O", 0.7699, 0.8388, 0.4964], ["Hf", 0.7598, 0.0122, 0.5228], ["O", 0.122, 0.1636, 0.4715], ["O", 0.7845, 0.9442, 0.5888], ["O", 0.371, 0.0945, 0.7189], ["O", 0.3712, 0.8697, 0.9856], ["O", 0.0547, 0.3723, 0.9427], ["O", 0.542, 0.0143, 0.6289], ["O", 0.2785, 0.6548, 0.6505], ["Hf", 0.3767, 0.0218, 0.6604], ["O", 0.3232, 0.5323, 0.948], ["Y", 0.7298, 0.7424, 0.6081], ["Hf", 0.1019, 0.098, 0.8339], ["O", 0.0954, 0.9047, 0.7171], ["Hf", 0.1495, 0.9674, 0.5677], ["O", 0.033, 0.4917, 0.5028], ["O", 0.6422, 0.3104, 0.8065], ["O", 0.9928, 0.2539, 0.8373], ["O", 0.9358, 0.0558, 0.7987], ["O", 0.3729, 0.193, 0.632], ["Y", 0.7069, 0.5689, 0.7032], ["O", 0.6386, 0.6373, 0.4706], ["O", 0.9687, 0.1569, 0.9523], ["O", 0.7693, 0.6744, 0.8658], ["Y", 0.5546, 0.1612, 0.7617], ["Y", 0.738, 0.7492, 0.9316], ["O", 0.1503, 0.3953, 0.7929], ["O", 0.9768, 0.9754, 0.876], ["Hf", 0.3552, 0.3875, 0.5351], ["O", 0.6604, 0.2801, 0.6373], ["O", 0.5097, 0.2891, 0.8878], ["Hf", 0.4818, 0.3413, 0.6526], ["Y", 0.6962, 0.3804, 0.9094], ["Hf", 0.8852, 0.5773, 0.8307], ["Y", 0.3925, 0.6501, 0.7222], ["O", 0.7312, 0.7549, 0.6773], ["O", 0.7788, 0.9477, 0.966], ["O", 0.6874, 0.8214, 0.8027], ["O", 0.4275, 0.5622, 0.7936], ["O", 0.4639, 0.0311, 0.8848], ["O", 0.9206, 0.0758, 0.5036], ["O", 0.1888, 0.9335, 0.8318], ["Hf", 0.7303, 0.0984, 0.6341], ["O", 0.2982, 0.4128, 0.646], ["O", 0.7117, 0.1992, 0.49], ["O", 0.5624, 0.5257, 0.8684], ["O", 0.2755, 0.694, 0.8663], ["O", 0.33, 0.9812, 0.5686], ["O", 0.7673, 0.5417, 0.6267], ["Hf", 0.8582, 0.0533, 0.919], ["O", 0.1642, 0.1227, 0.7715], ["O", 0.7173, 0.0498, 0.7004], ["O", 0.1336, 0.6389, 0.9792], ["O", 0.871, 0.4419, 0.7001], ["Hf", 0.3684, 0.161, 0.913], ["O", 0.1068, 0.3268, 0.7024], ["Y", 0.1304, 0.627, 0.5441], ["O", 0.7491, 0.5646, 0.7833], ["Hf", 0.8596, 0.3811, 0.6342], ["O", 0.4831, 0.3097, 0.716], ["O", 0.8823, 0.355, 0.4662], ["O", 0.1103, 0.7982, 0.5964], ["Hf", 0.1601, 0.5101, 0.6724], ["O", 0.7186, 0.5477, 0.9544], ["O", 0.8711, 0.8723, 0.7488], ["Hf", 0.4282, 0.5944, 0.6101], ["Y", 0.2788, 0.2837, 0.7458], ["O", 0.252, 0.5096, 0.7307], ["O", 0.0721, 0.1285, 0.5772], ["O", 0.3425, 0.8515, 0.6933], ["Hf", 0.9907, 0.3859, 0.7492], ["O", 0.541, 0.7229, 0.5962], ["O", 0.1021, 0.9452, 0.5065], ["O", 0.1977, 0.9996, 0.6416], ["O", 0.8382, 0.3596, 0.9756], ["Hf", 0.0258, 0.7519, 0.7511], ["Hf", 0.4122, 0.6186, 0.8991], ["Hf", 0.4868, 0.0665, 0.5627], ["O", 0.4852, 0.9634, 0.7827], ["Hf", 0.8446, 0.9118, 0.8229], ["O", 0.4983, 0.4312, 0.5892], ["Hf", 0.1712, 0.8162, 0.6618], ["Y", 0.113, 0.3771, 0.8778], ["O", 0.0638, 0.6767, 0.688], ["Y", 0.2791, 0.9478, 0.766], ["O", 0.5221, 0.7166, 0.9489], ["O", 0.7709, 0.1894, 0.8885], ["O", 0.969, 0.7705, 0.8189], ["O", 0.8369, 0.4183, 0.8582], ["O", 0.3136, 0.459, 0.8591]]}, "definitions": "The barrier for holes is the channel's valence edge less the insulator's, and that for electrons is the insulator's conduction edge less the channel's. By our own rule, the glass's valence edge passes over one filled level for every 20 anions, which in oxides usually puts it 0.2 to 0.7 eV under the highest, and with nitrogen can put it further. Its conduction edge passes over up to as many empty levels that are spread over fewer than ten atoms.", "run_times": ["r²SCAN and HSE06 on the channel's crystal in our DFT code (8 atoms): 26 s on 16 vCPUs (Intel Xeon).", "melt, quench and vibrations of the glass with PET-MAD, 6 runs (98 atoms): 840 to 2,574 s each on 4 vCPUs (AMD EPYC, Intel Xeon).", "r²SCAN relaxation of the glass in our DFT code, 6 runs (98 atoms): 110 to 1,325 s each on 16 vCPUs (AMD EPYC, Intel Xeon).", "levels of the glass in our DFT code, once with HSE06 and twice with dielectric-dependent PBE0, 6 runs (98 atoms): 412 to 1,794 s each on 16 vCPUs (AMD EPYC, Intel Xeon).", "melt and quench of the insulator on the channel with PET-MAD, 10 runs (216 atoms): 438 to 1,717 s each on 16 vCPUs (AMD EPYC, Intel Xeon).", "r²SCAN relaxation of the stack in our DFT code, 10 runs (216 atoms): 121 to 607 s each on 16 vCPUs (AMD EPYC, Intel Xeon)."]}